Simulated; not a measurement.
{"formula": "C4H14Br2N2O", "space_group": "C2/c", "property": "orbital make-up of the electronic states", "method": {"name": "r²SCAN+rVV10, with Löwdin's projections of the states", "program": "our DFT code", "known_error": "In our tests on 61 crystals, our DFT code and VASP agreed within 0.05 eV on a centre and 1 point on a share nine times in ten, but another choice of orbitals often changes a share by 10 to 60% of itself, and typically moves a centre by 0.1 eV, or by 0.3 for an early metal's d and 0.7 for a metal's p."}, "notes": ["Our DFT code projects the states on free atoms' orbitals, made orthogonal by Löwdin's method, and our own script averages over energy, so counts and shares are approximate.", "A shell's centre is the mean energy of the middle 80% of its filled states, over all its element's atoms, and its marks are the means around their 10% and 90% points. Its count includes its share of the bonds, so a formally empty shell has one too.", "Energies are from the valence-band top, and states are counted down to −12 eV. A shell may have gaps between its marks, so its centre is a mean and needn't be a level. Weight in a distant band can pull a mark far out, and the centre too.", "The shares of the highest filled and the lowest empty state are means over any states that are degenerate with them. Those within 0.3 eV can differ, since a flatter band nearby can outweigh that state.", "The rest of the states lies in shells that aren't named, such as most elements' outer s, or in no orbital, as between the atoms.", "These states are calculated without spin–orbit coupling, which would split Br 4p.", "The remaining notes are on the crystal's structure and ground state.", "In a crystal of molecules, the gap in r²SCAN+rVV10 was typically 35 to 45% narrower than by G₀W₀ in our tests."], "caution": "Some of these results are doubtful; see the notes after them.", "values": {"filled_shells": {"C 2p": {"electrons_per_atom": 2.9, "centre_eV": -5.55, "lower_mark_eV": -9.2, "upper_mark_eV": -3.6}, "H 1s": {"electrons_per_atom": 0.6, "centre_eV": -6.0, "lower_mark_eV": -10.1, "upper_mark_eV": -3.7}, "O 2p": {"electrons_per_atom": 5.0, "centre_eV": -3.66, "lower_mark_eV": -7.0, "upper_mark_eV": -1.4}, "N 2p": {"electrons_per_atom": 3.6, "centre_eV": -7.61, "lower_mark_eV": -10.8, "upper_mark_eV": -3.8}, "Br 4p": {"electrons_per_atom": 5.7, "centre_eV": -0.46, "lower_mark_eV": -0.9, "upper_mark_eV": -0.1}}, "shares_within_0.3_eV_of_the_valence_band_top_percent": {"Br 4p": 95, "C 2p": 1, "O 2p": 1, "N 2p": 1, "H 1s": 1, "the rest": 1}, "shares_within_0.3_eV_of_the_conduction_band_bottom_percent": {"H 1s": 54, "C 2p": 7, "Br 4p": 1, "N 2p": 1, "O 2p": 1, "the rest": 36}, "shares_of_the_highest_filled_state_percent": {"Br 4p": 97, "C 2p": 1, "N 2p": 1, "the rest": 1}, "shares_of_the_lowest_empty_state_percent": {"H 1s": 55, "C 2p": 7, "N 2p": 1, "O 2p": 1, "Br 4p": 1, "the rest": 36}}, "structure": {"cell": {"a": 11.438, "b": 5.717, "c": 13.856, "beta": 109.39}, "sites": [["C", "8f", 0.1525, 0.0801, 0.4837], ["C", "8f", 0.2243, 0.4489, 0.4322], ["H", "8f", 0.0491, 0.2159, 0.7243], ["H", "8f", 0.0866, 0.1767, 0.5102], ["H", "8f", 0.0825, 0.2378, 0.342], ["H", "8f", 0.1131, 0.0891, 0.9542], ["H", "8f", 0.1578, 0.457, 0.9589], ["H", "8f", 0.2233, 0.1232, 0.3639], ["H", "8f", 0.2365, 0.4608, 0.8669], ["O", "4e", 0, 0.891, 0.25], ["N", "8f", 0.168, 0.216, 0.3972], ["Br", "8f", 0.1154, 0.4273, 0.1577]], "relaxed_in": "r²SCAN+rVV10", "starting_structure": "a measured one from the Crystallography Open Database"}, "ground_state": {"method": "r²SCAN+rVV10", "program": "our DFT code", "energy_above_hull_meV_per_atom": 101, "magnetic_order": "none"}, "notes_on_the_results": {"notes": ["What a shell has below the lowest energy that is counted, as in the 2s bands of N, O and F, is left out, so its count can be short. That limit may run through a band here, so the marks and centres of H 1s and N 2p may depend on it."]}, "run_times": {"this_property": ["Our DFT code, r²SCAN+rVV10 single point with density of states (46 atoms, 5×5×5 k-mesh, 11×11×11 k-mesh for the density of states): 1.7 min on 16 vCPUs (AMD EPYC)."]}}